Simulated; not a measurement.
{"formula": "NbVF6", "space_group": "P-1", "property": "magnetic ordering temperature, exchange couplings and magnons", "method": {"name": "r²SCAN+U (U = 1 eV on V) fit to collinear orders' energies, with a classical Monte Carlo", "program": "The DFT code and UppASD 6.0.2", "known_error": "On oxides and fluorides with a U it was mostly too low, and came within a quarter of the measured ordering temperature for 7 of 9 in our first test but only 1 of 11 in a second, where it gave 0.1 to 2 times the measured one, and it was far too high for a ferromagnetic iodide."}, "notes": ["The couplings are from the energies of collinear orders, with the relaxed crystal held. 32 runs were made, in cells of up to 32 atoms. The k-meshes have 45 to 180 points.", "The Curie–Weiss temperature is much rougher than an ordering temperature, and can have the wrong sign where couplings compete.", "A coupling's neighbours are the number of such pairs that an atom of its first site has, on average.", "With a U the couplings and magnons may still be too strong. Classical spins order too low, which can hide that in the temperature.", "The remaining notes are on the crystal's structure and ground state.", "r²SCAN+U can choose the wrong magnetic order, or give one to a crystal that really has none."], "caution": "Some of these results are doubtful; see the notes after them.", "values": {"curie_temperature_K": 45, "mean_field_temperature_K": 70, "curie_weiss_temperature_K": 38, "model_keeps_the_order": true, "magnon_bandwidth_meV": 53, "spin_wave_stiffness_meV_Å2": 33, "exchange_stiffness_pJ_per_m": 0.46, "mean_spins_with_what_they_induce_μB": {"Nb": 1.0, "V": 3.0}, "chief_couplings": [{"pair": "Nb–V", "distance_Å": 3.83, "neighbours": 2, "J_meV": 5.23}, {"pair": "Nb–V", "distance_Å": 3.9, "neighbours": 2, "J_meV": 2.68}, {"pair": "Nb–V", "distance_Å": 3.9, "neighbours": 2, "J_meV": 1.96}, {"pair": "Nb–Nb", "distance_Å": 5.25, "neighbours": 2, "J_meV": -0.29}, {"pair": "Nb–Nb", "distance_Å": 5.78, "neighbours": 2, "J_meV": -0.26}, {"pair": "V–V", "distance_Å": 5.25, "neighbours": 2, "J_meV": -0.46}, {"pair": "V–V", "distance_Å": 5.78, "neighbours": 2, "J_meV": -0.66}]}, "structure": {"cell": {"a": 5.246, "b": 5.258, "c": 5.531, "alpha": 64.71, "beta": 63.35, "gamma": 61.99}, "sites": [["Nb", "1a", 0, 0, 0], ["V", "1h", 0.5, 0.5, 0.5], ["F", "2i", 0.1474, 0.341, 0.7678], ["F", "2i", 0.2277, 0.8493, 0.2681], ["F", "2i", 0.3723, 0.7544, 0.7576]], "relaxed_in": "r²SCAN+U (U = 1 eV on V)", "starting_structure": "a calculated one from the Materials Project"}, "ground_state": {"method": "r²SCAN+U", "program": "dft", "energy_above_hull_meV_per_atom": 5, "magnetic_order": "ferromagnetic"}, "notes_on_the_results": {"notes": ["They are fitted to E = −Σ J e·e over pairs of unit vectors, so a positive J favours parallel spins. There are 16 couplings, out to 6.4 Å, which take in those of longer bonds. Of the couplings, 9 are too small to tell from none, and taken as none. The fit misses the energies by 0.14 meV per spin, where those energies span 20 meV per spin. With only 7 of the couplings it misses by 0.33, so the others may be standing in for something else, and the results are rough.", "All of one atom's couplings add up to: Nb +18.7, V +17.5 meV.", "In the model this order is stable against every small turn, so no spiral, canting or other order lies lower.", "The magnons are from linear spin-wave theory without anisotropy. Their stiffness is the geometric mean of three principal values that run from 17 to 77 meV Å².", "With the same couplings, quantum spins that all had one S would have mean-field and Curie–Weiss temperatures (S + 1)/S times as large as these classical ones. But the model's moments differ in size, and if the real spins do too, no such factor holds.", "The remaining notes are on the crystal's structure and ground state.", "The crystal's relaxation began in space group R-3 with 8 atoms in the primitive cell, and didn't keep that symmetry.", "The crystal has moments on Nb, which has no U, and in our tests on such compounds the gap in r²SCAN+U was typically a third of HSE06's."]}, "run_times": {"this_property": ["r²SCAN+U single point, 32 runs (spin-polarised): from 8 s (8 atoms, 180 k-points) to 61 s (32 atoms, 48 k-points) on 16 vCPUs, summing to 13 min.", "UppASD, classical Heisenberg Monte Carlo temperature scan with the model's ground state and spin waves (2 spins and 10 couplings per cell, supercells of some thousands of spins): 29 s on 16 vCPUs (AMD EPYC).", "Together these used 3.6 vCPU-hours."]}}